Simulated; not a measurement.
{"formula": "LiCd2AlTe4", "space_group": "I-4", "property": "electric field gradients and quadrupole couplings", "method": {"name": "r²SCAN+rVV10", "program": "dft", "known_error": "In our tests on 74 crystals, 83 quadrupole couplings of various elements lay typically 10% from the measured ones, and within 25% four times in five, though small ones can be far off."}, "notes": ["The gradients are for atoms at rest. Vzz is the tensor's principal value of largest size. A coupling is the size of eQVzz/h, for the isotope's tabulated quadrupole moment Q (Stone, IAEA, INDC(NDS)-0833, 2021). A site's number counts its element's sites in the structure's order.", "Spin–orbit coupling is left out, which can move the gradients at and beside Te. In our tests it moved some heavy elements' by next to nothing, and Bi's in Bi₂Se₃ by over half.", "The remaining notes are on the crystal's structure and ground state.", "The gap in r²SCAN+rVV10 is typically 20 to 30% too narrow, by our tests.", "With spin–orbit coupling a gap in r²SCAN+rVV10 is usually too narrow, so it needn't be nearer the real one than the gap without."], "values": {"sites": {"Li": {"Vzz_1e21_V_per_m2": -0.025, "asymmetry": 0.0, "isotope": "7Li", "quadrupole_coupling_size_MHz": 0.025, "highest_NQR_line_MHz": 0.012}, "Cd1": {"Vzz_1e21_V_per_m2": -1.13, "asymmetry": 0.0}, "Cd2": {"Vzz_1e21_V_per_m2": 2.94, "asymmetry": 0.0}, "Al": {"Vzz_1e21_V_per_m2": -0.128, "asymmetry": 0.0, "Vzz_axis": "along c", "isotope": "27Al", "quadrupole_coupling_size_MHz": 0.453, "highest_NQR_line_MHz": 0.136}, "Te": {"Vzz_1e21_V_per_m2": -22.1, "asymmetry": 0.6}}}, "structure": {"cell": {"a": 6.323, "c": 12.721}, "sites": [["Li", "2a", 0, 0, 0], ["Cd", "2b", 0, 0, 0.5], ["Cd", "2c", 0, 0.5, 0.25], ["Al", "2d", 0, 0.5, 0.75], ["Te", "8g", 0.2272, 0.2564, 0.8732]], "relaxed_in": "r²SCAN+rVV10", "starting_structure": "a calculated one from the Alexandria database"}, "ground_state": {"method": "r²SCAN+rVV10", "program": "dft", "energy_above_hull_meV_per_atom": 2, "magnetic_order": "none"}, "notes_on_the_results": {"notes": ["By Löwdin's projections, Al's p orbital along the axis of Vzz holds 0.60 electrons, and the two across it 0.61 each on average. These counts move charge from anions to cations, so they compare only between sites with like neighbours, and to about 0.03 electron. In our tests an imbalance of under 0.2 electron followed the gradient poorly."]}, "run_times": {"this_property": ["r²SCAN+rVV10 single point with electric field gradients (8 atoms, 144 k-points): 55 s on 4 vCPUs (Intel Xeon).", "r²SCAN+rVV10 single point (8 atoms, 144 k-points): 66 s on 4 vCPUs (Intel Xeon).", "Together these used 8.1 vCPU-minutes."]}}